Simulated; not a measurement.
{"formula": "WMo2MnB4", "space_group": "Amm2", "property": "orbital make-up of the electronic states", "method": {"name": "r²SCAN, with Löwdin's projections of the states", "program": "our DFT code", "known_error": "In our tests on 61 crystals, our DFT code and VASP agreed within 0.05 eV on a centre and 1 point on a share nine times in ten, but another choice of orbitals often changes a share by 10 to 60% of itself, and typically moves a centre by 0.1 eV, or by 0.3 for an early metal's d and 0.7 for a metal's p."}, "notes": ["Our DFT code projects the states on free atoms' orbitals, made orthogonal by Löwdin's method, and our own script averages over energy, so counts and shares are approximate.", "A shell's centre is the mean energy of the middle 80% of its filled states, over all its element's atoms, and its marks are the means around their 10% and 90% points. Its count includes its share of the bonds, so a formally empty shell has one too.", "Energies are from the Fermi level, and states are counted down to −12 eV, or −17 for W 5d, Mo 4d and B 2p. A shell may have gaps between its marks, so its centre is a mean and needn't be a level. Weight in a distant band can pull a mark far out, and the centre too.", "Densities of states are of both spins, and are converged to about 5%, except beside narrow peaks and in dips. Those at the Fermi level are averaged over about 0.1 eV, so beside a steep edge they take in its tail.", "The rest of the states lies in shells that aren't named, such as most elements' outer s, or in no orbital, as between the atoms. Most metals' empty p shells aren't projected on, so their neighbours' counts and shares take in part of that weight.", "These states are calculated without spin–orbit coupling, which would split W 5d.", "The remaining notes are on the crystal's structure and ground state.", "r²SCAN can give a metal moments that are too large, or that the real one lacks, and can choose the wrong order."], "structure": {"cell": {"a": 6.083, "b": 3.145, "c": 8.334}, "sites": [["W", "2a", 0, 0, 0], ["Mo", "4c", 0.2541, 0, 0.2884], ["Mn", "2b", 0.5, 0, 0.0025], ["B", "2a", 0, 0, 0.7053], ["B", "2b", 0.5, 0, 0.6992], ["B", "4c", 0.2559, 0, 0.5791]], "relaxed_in": "r²SCAN", "starting_structure": "a calculated one, made by putting other elements into a structure from the Materials Project or the Crystallography Open Database and relaxing it with the learned potential PET-OMat"}, "values": {"filled_shells": {"W 5d": {"electrons_per_atom": 4.8, "centre_eV": -4.31, "lower_mark_eV": -8.4, "upper_mark_eV": -1.2}, "Mo 4d": {"electrons_per_atom": 5.2, "centre_eV": -3.83, "lower_mark_eV": -7.9, "upper_mark_eV": -0.9}, "Mn 3d": {"electrons_per_atom": 5.7, "centre_eV": -2.93, "lower_mark_eV": -5.5, "upper_mark_eV": -0.9}, "B 2p": {"electrons_per_atom": 2.5, "centre_eV": -5.58, "lower_mark_eV": -9.8, "upper_mark_eV": -2.7}}, "states_at_the_fermi_level_per_eV_per_atom": 0.37, "mean_states_per_eV_per_atom_in_ranges_from_the_fermi_level": {"−1.5 to 0 eV": 0.34, "−0.3 to 0 eV": 0.36, "0 to 0.3 eV": 0.39, "0 to 1.5 eV": 0.5}, "shares_at_the_fermi_level_percent": {"Mo 4d": 43, "Mn 3d": 21, "W 5d": 20, "B 2p": 13, "the rest": 3}, "states_at_the_fermi_level_per_eV_per_atom_of_its_element": {"W 5d": 0.6, "Mo 4d": 0.63, "Mn 3d": 0.62, "B 2p": 0.095}}, "ground_state": {"method": "r²SCAN", "program": "our DFT code", "energy_above_hull_meV_per_atom": 24, "magnetic_order": "ferromagnetic"}, "notes_on_the_results": {"notes": ["Within 1.5 eV of the Fermi level the density of states, per eV and atom and averaged over about 0.1 eV, is highest (0.66) at the upper end of that range. Within 1.5 eV of the Fermi level it is lowest (0.28) at −0.70 eV."]}, "run_times": {"this_property": ["Our DFT code, r²SCAN single point with density of states (8 atoms, 864 k-points, 5,324-point k-mesh for the density of states, spin-polarised): 88 s on 16 vCPUs (AMD EPYC)."]}}